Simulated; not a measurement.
{"title": "SF₆ breaking its S–F bond, on bare Ir(111)", "sort": "an etchant's dissociation", "process": "chemical etching, by neutral molecules or atoms in a vacuum, with no ions, light or solvent", "equation": "the surface + SF₆(g) → 3 F (each on 1 Ir) + SF₃ (near the surface, with no covalent bond to it), where the SF₃ is held as a cation, with a Bader charge of +0.7", "notation": "A star marks an atom that is bound to the rest of the solid, a dot a dangling bond, and (g) one molecule or atom in the gas.", "surface": "bare Ir(111).", "molecules": ["SF₆, sulfur hexafluoride"], "series": [{"series": "A molecule breaks one of its bonds on a bare surface (the surface: bare Ir(111))", "what_changes": "the etchant", "here": "SF₆"}, {"series": "A molecule breaks one of its bonds on a bare surface (the etchant: SF₆)", "what_changes": "the surface and its site", "here": "bare Ir(111)"}], "method": {"slab": "The slab was cut from the bulk crystal, with 4 atomic layers. The lowest 2 are held at the bulk's places. For this record DFT relaxed all but the 32 held atoms of the slab's 64 (Ir₆₄), in a periodic cell of 10.84 by 10.84 Å at 120° (1.02 nm²) that is 25 Å high.", "dft": "Plane-wave PAW DFT, with a cutoff of 570 eV (around which the plane waves fade out), a 3×3 mesh of k-points shifted from Γ by 0.5 and 0.5 of a step, Gaussian smearing of 0.2 eV and a dipole correction. Each gas is one molecule in a box, at the same cutoff. Structures were converged on r²SCAN+rVV10's own forces, to 0.03 eV/Å unless a doubt says otherwise, by our optimiser, in which a learned potential only chooses the next point. Each energy is then a single point with a search for lower electronic states, magnetic ones included. The values in rev-vdW-DF2 and RPBE are such single points on r²SCAN+rVV10's structures, and not those methods' own minima or saddles. RPBE has no dispersion term, so can put a state that dispersion binds, as it does a large adsorbed molecule, far too high.", "search": "Paths were searched with the potential PET-MAD (PET-MAD-S 1.6, learned from r²SCAN without spin), with D3(BJ) added. From 2 choices of reacting atoms it relaxed 112 poses with the bonds half made, tried to climb from 17 of them to saddles, and drove the bonds from 10 other starts, and found 10 paths, repeats included. The choices were of these sorts: with only F drawn to Ir; with F drawn to Ir and S to Ir. 3 of the lowest paths were then tried in DFT. The record gives one that runs downhill from the gas if there is one, and otherwise the lowest, preferring those without side reactions. Each saddle has a negative curvature in DFT, and was followed down on both sides. A lower path, or another reaction altogether, may exist. Any barrier between the gas and the path's start wasn't searched for in DFT. Beside those counts, a second search from 37 new starts, with another learned potential, offered DFT one further path. The lowest product was sought from poses of the whole gas, and then by 1139 relaxations in another learned potential, with the fragments set down at random sites or as in like cases' products. DFT relaxed 10 of the forms that those searches gave, and 1 more, built by rule from this or like cases' products. The times that are listed leave out those searches' runs on the potentials.", "zero_point_terms": "They are harmonic, from the vibrations of 8 atoms at and around the reacting bonds, with all the others held.", "warnings": "The optimiser's points go through the program's interface for dynamics, which can warn of a trajectory's energy whenever the search jumps to an unrelated structure. A real change of electronic state at a given structure shows against its single point, and is then listed as a doubt."}, "known_errors": ["This sort of step hasn't been checked against measurements. Where 17 saddles from the same search were set against experiments, mostly for small molecules on silicon and metals, r²SCAN+rVV10's energy from the gas was off by 0.38 eV on average (70% of their mean size), and too low in 16. In a related check of 14 measured bonds of H, O, Cl and I atoms to metals, r²SCAN+rVV10 overbound by a mean 12% (28% in the four with a halogen), where RPBE erred by 5%.", "In a random 44 steps with a whole barrier, a harder search from another seed moved that by a mean 0.04 eV (3%), and lowered no highest saddle by over 0.05 eV, but in two it found only a barrier 0.3 or 0.5 eV (5 or 48%) higher. Of eight with a partial or stray path, it lowered one by 1.05 eV (75% of those barriers' mean). Of 11 with no barrier, it gave a saddle in one. ", "Energies are electronic ones, extrapolated to no smearing, with no zero-point, thermal or entropy terms and no spin–orbit coupling. They hold for this slab and coverage, and the slab's size wasn't varied for this case.", "In tests on other adsorbates, a slab of six planes bound them more strongly than this one, by a mean 0.11 eV in r²SCAN+rVV10 (5% for CO)."], "doubts": ["Some of these results are doubtful; see the notes after them."], "reacting_bonds": {"mechanism_searched": "One S–F bond parts. The halves were drawn towards open atoms of the surface, but are free to end anywhere, or to part further.", "site_and_mechanism": "with only F drawn to Ir", "bonds_to_break": ["F66–S65"], "pairs_that_the_search_drew_together": ["Ir49–F66"]}, "outcome": "One saddle was found on the path. The lowest product found with the same fragments as the path's end is 3 F (each on 1 Ir) + SF₃ (on 1 Ir). DFT also met a lower product, in which more of the gas's bonds have parted, for a reaction energy of -2.07 eV in r²SCAN+rVV10. A separate search gave no usable product with just one of the gas's bonds parted.", "values": [{"quantity": "barrier", "definition": "The energy of the saddle less that of the path's start.", "eV": {"rev-vdW-DF2": 0.55, "RPBE": 0.9}, "zero_point_term_to_add_eV": {"r²SCAN+rVV10": -0.15}}, {"quantity": "saddle's energy from the gas", "definition": "The energy of the saddle less that of the reactants apart. It's negative where the saddle lies below the gas's level.", "eV": {"rev-vdW-DF2": 0.37, "RPBE": 1.09}, "zero_point_term_to_add_eV": {"r²SCAN+rVV10": -0.15}}, {"quantity": "reverse barrier", "definition": "The energy of the saddle less that of the path's end.", "eV": {"r²SCAN+rVV10": 1.94, "rev-vdW-DF2": 1.88, "RPBE": 1.71}, "agreement": "The slab's 2 methods with dispersion span 0.06 eV, or 3% of r²SCAN+rVV10's value.", "zero_point_term_to_add_eV": {"r²SCAN+rVV10": 0.0}}, {"quantity": "largest rise", "definition": "Each method's own largest rise from one state to a later one, between the reactants and the products, among the states that it calculated. In r²SCAN+rVV10 it's from the path's start to the saddle.", "eV": {"rev-vdW-DF2": 0.55, "RPBE": 1.09}, "zero_point_term_to_add_eV": {"r²SCAN+rVV10": -0.15}}, {"quantity": "adsorption energy", "definition": "The energy of the path's start less that of the reactants apart. It's negative where the gas binds, before it reacts. Only places near the reacting sites were searched.", "eV": {"r²SCAN+rVV10": -0.31, "rev-vdW-DF2": -0.19, "RPBE": 0.19}, "agreement": "The slab's 2 methods with dispersion agree on the sign, and span 0.12 eV, or 39% of r²SCAN+rVV10's value. RPBE, without dispersion, has the opposite sign to r²SCAN+rVV10.", "zero_point_term_to_add_eV": {"r²SCAN+rVV10": 0.0}}, {"quantity": "reaction energy", "definition": "The energy of the path's end less that of the reactants apart. It's negative where the step releases energy. The product is the minimum in which this path ends, and may not be the lowest.", "eV": {"r²SCAN+rVV10": -1.42, "rev-vdW-DF2": -1.52, "RPBE": -0.61}, "agreement": "The slab's 2 methods with dispersion agree on the sign, and span 0.10 eV, or 7% of r²SCAN+rVV10's value. RPBE, without dispersion, has the same sign as r²SCAN+rVV10.", "zero_point_term_to_add_eV": {"r²SCAN+rVV10": -0.15}}, {"quantity": "reaction energy to the lowest product found", "definition": "The energy of splitting into the same fragments, to the lowest product of a separate search over sites and conformers, which a learned potential proposed and DFT relaxed. No path to that product was calculated. This case's series take this value. In it S65 is bonded to F70, F69, F71 and Ir57; F66 is bonded to Ir56; F67 is bonded to Ir58; F68 is bonded to Ir61. r²SCAN+rVV10 chose that product, and in RPBE the record's other one is lower.", "eV": {"r²SCAN+rVV10": -1.85, "rev-vdW-DF2": -1.58, "RPBE": -0.52}, "agreement": "The slab's 2 methods with dispersion agree on the sign, and span 0.27 eV, or 15% of r²SCAN+rVV10's value. RPBE, without dispersion, has the same sign as r²SCAN+rVV10."}], "rate_constants": {"about": "log₁₀ of rates in s⁻¹ over one saddle at one site, by harmonic transition-state theory. Each takes its method's energies, and r²SCAN+rVV10's quantum vibrations of the atoms that the zero-point terms cover, with those under 50 cm⁻¹ raised to that. The spread is that of the methods with dispersion. It isn't the whole error, since tunnelling, other paths, anharmonic motion and the other atoms' entropy are left out. None is given where a barrier is too low for the theory, or from a molecule that the method binds by under 3kT. They haven't been checked against measurements, and aren't rates of growth or etching.", "tables": [{"of": "From the gas over the saddle. It's for a free site and an ideal gas at 1 Torr, and holds while adsorbed molecules mostly desorb again. None is given where they would mostly fill the site.", "rates": [{"celsius": 25, "log10_per_second": {"r²SCAN+rVV10": -4.3, "rev-vdW-DF2": -1.6, "RPBE": -13.9}, "spread_in_decades": 2.7}, {"celsius": 250, "log10_per_second": {"r²SCAN+rVV10": -0.6, "rev-vdW-DF2": 0.9, "RPBE": -6.1}, "spread_in_decades": 1.5}, {"celsius": 600, "log10_per_second": {"r²SCAN+rVV10": 1.6, "rev-vdW-DF2": 2.5, "RPBE": -1.7}, "spread_in_decades": 0.9}]}, {"of": "From the path's start over the saddle. The molecule can desorb instead, so this doesn't rank gases by how readily they react.", "rates": [{"celsius": 25, "log10_per_second": {"r²SCAN+rVV10": 1.2, "rev-vdW-DF2": 6.1, "RPBE": null}, "spread_in_decades": 4.9}, {"celsius": 250, "log10_per_second": {"r²SCAN+rVV10": 6.7, "rev-vdW-DF2": 9.5, "RPBE": null}, "spread_in_decades": 2.8}, {"celsius": 600, "log10_per_second": {"r²SCAN+rVV10": 9.8, "rev-vdW-DF2": null, "RPBE": null}}]}, {"of": "Backwards from the path's end over the saddle.", "rates": [{"celsius": 25, "log10_per_second": {"r²SCAN+rVV10": -20.4, "rev-vdW-DF2": -19.3, "RPBE": -16.4}, "spread_in_decades": 1.1}, {"celsius": 250, "log10_per_second": {"r²SCAN+rVV10": -6.2, "rev-vdW-DF2": -5.6, "RPBE": -3.9}, "spread_in_decades": 0.6}, {"celsius": 600, "log10_per_second": {"r²SCAN+rVV10": 1.3, "rev-vdW-DF2": 1.6, "RPBE": 2.7}, "spread_in_decades": 0.3}]}]}, "states": {"about": "All of these are r²SCAN+rVV10's, unless a key names another method. An atom's number is its place in the cell, and a bonded neighbour is any atom within about 1.3 times the sum of the covalent radii, which at a saddle can be a mere contact. Energies count from the surface before the step, with any arriving gas far away. An imaginary wavenumber is from DFT's curvature along a direction that the optimiser's model gave, so its size is a lower limit. Atoms' moments are Hirshfeld's. Where a molecule has no bound empty level, its LUMO is a state of its box. A d band's centre is taken from 10 eV below the Fermi level to 5 eV above. The dipole is the whole cell's, and is positive where its positive end is on top.", "in_order": [{"state": "the surface before the step", "is": "a minimum", "bonded_neighbours_Å": {"Ir49": "9 Ir at 2.68 to 2.71"}, "bader_charges_e": {"Ir49": -0.07}, "work_function_eV": 5.63, "d_band_centres_from_the_fermi_level_eV": {"Ir49": -2.39}, "dipole_e_Å": 0.01}, {"state": "the arriving gas", "is": "a molecule of SF₆", "lengths_Å": {"F66–S65": 1.57}, "bonded_neighbours_Å": {"S65": "F67 1.57, F71 1.57, F69 1.57, F70 1.57, F66 1.57, F68 1.57", "F66": "S65 1.57"}, "bader_charges_e": {"S65": 4.15, "F66": -0.69}, "homo_lumo_gap_eV": {"r²SCAN+rVV10": 8.23}}, {"state": "the path's start", "is": "a minimum", "energy_eV": -0.31, "lengths_Å": {"F66–S65": 1.58, "Ir49–F66": 3.21}, "bonded_neighbours_Å": {"Ir49": "9 Ir at 2.68 to 2.71", "S65": "F69 1.57, F70 1.57, F71 1.57, F67 1.58, F68 1.58, F66 1.58", "F66": "S65 1.58"}, "bader_charges_e": {"Ir49": -0.05, "S65": 4.14, "F66": -0.7, "sum over the atoms from the gas": -0.05}, "work_function_eV": 5.49, "dipole_e_Å": 0.09}, {"state": "the saddle", "is": "a saddle", "lengths_Å": {"F66–S65": 1.84, "Ir49–F66": 2.25}, "imaginary_wavenumber_per_cm": 410, "bonded_neighbours_Å": {"Ir49": "F66 2.25, 9 Ir at 2.68 to 2.74", "S65": "F71 1.57, F69 1.57, F70 1.61, F67 1.65, F68 1.83, F66 1.84", "F66": "S65 1.84, Ir49 2.25"}, "bader_charges_e": {"Ir49": 0.12, "S65": 3.2, "F66": -0.57, "sum over the atoms from the gas": -0.55}, "moments_muB": {"cell": 0.37, "Ir49": 0.01, "S65": 0.15, "F66": 0.07}, "work_function_eV": 5.72, "dipole_e_Å": -0.04, "other_bonds_since_the_reactants": "Ir61–F68 formed"}, {"state": "the path's end", "is": "a minimum", "energy_eV": -1.42, "lengths_Å": {"F66–S65": 2.24, "Ir49–F66": 2.04}, "bonded_neighbours_Å": {"Ir49": "F66 2.04, 9 Ir at 2.68 to 2.78", "S65": "F69 1.56, F70 1.56, F71 1.57", "F66": "Ir49 2.04"}, "bader_charges_e": {"Ir49": 0.25, "S65": 2.7, "F66": -0.63, "sum over the atoms from the gas": -1.23}, "work_function_eV": 5.63, "dipole_e_Å": 0.01, "other_bonds_since_the_reactants": "Ir61–F68 and Ir64–F67 formed, and S65–F67 and S65–F68 parted"}]}, "structures": {"about": "Positions in Å of the reacting groups and the atoms that hold them, with the vacuum along +z. The minima and saddles are r²SCAN+rVV10's. The slab is periodic in its plane, so two bonded atoms may be printed a cell apart.", "the path's start": "Ir49 0.00 6.26 12.57; Ir61 -2.71 6.26 12.57; Ir64 -1.35 3.91 12.57; S65 -1.35 5.66 16.72; F66 -0.24 6.25 15.77; F67 -1.36 4.32 15.88; F68 -2.47 6.25 15.77; F69 -0.24 5.07 17.66; F70 -1.35 6.99 17.55; F71 -2.47 5.06 17.66", "the saddle": "Ir49 0.02 6.26 12.59; Ir61 -2.73 6.26 12.59; Ir64 -1.36 3.89 12.56; S65 -1.35 5.87 16.09; F66 -0.07 6.32 14.84; F67 -1.36 4.33 15.47; F68 -2.62 6.32 14.86; F69 -0.20 5.47 17.10; F70 -1.34 7.39 16.62; F71 -2.49 5.48 17.11", "the path's end": "Ir49 0.03 6.28 12.62; Ir61 -2.74 6.28 12.62; Ir64 -1.36 3.88 12.62; S65 -1.35 5.48 15.83; F66 0.29 6.43 14.64; F67 -1.36 3.57 14.63; F68 -3.00 6.43 14.63; F69 -0.21 4.82 16.66; F70 -1.35 6.80 16.67; F71 -2.49 4.82 16.67"}, "notes_on_the_results": {"doubts": ["By the path's end, S65–F67 and S65–F68 parted too. The search didn't ask for that, and the energies include it.", "The single point of the saddle has a force of 0.23 eV/Å, where the run that made its structure had 0.01. That run had no spin, and the single point has moments."]}, "run_times": ["search for the step's paths with the learned potential PET-MAD and D3(BJ) (71 atoms): 697 s on 16 vCPUs (AMD EPYC).", "starts for a second search with the learned potential PET-MAD and D3(BJ) (71 atoms): 208 s on 8 vCPUs (Intel Xeon).", "searches for saddles and their ends with a learned potential, and not DFT (71 atoms): 18 s on one shared H100.", "single points on a second search's paths with the learned potential PET-MAD and D3(BJ) (71 atoms): 36 s on 4 vCPUs (AMD EPYC).", "r²SCAN+rVV10 relaxation, with the learned potential PET-MAD choosing the steps, 14 runs (64 to 71 atoms): 191 to 1,991 s each on 16 vCPUs (AMD EPYC, AMD EPYC 9755, Intel Xeon, Intel Xeon 6975P-C, Intel Xeon Platinum 8124M).", "r²SCAN+rVV10 single point, with a search for lower electronic states, 17 runs (64 to 71 atoms): 673 to 2,465 s each on 16 vCPUs (AMD EPYC, AMD EPYC 9755, Intel Xeon, Intel Xeon 6975P-C, Intel Xeon Platinum 8124M).", "r²SCAN+rVV10 relaxation of a molecule in the DFT code, with the learned potential PET-MAD choosing the steps (7 atoms): 19 s on 8 vCPUs (AMD EPYC).", "r²SCAN+rVV10 single point of a molecule in the DFT code, with a search for lower electronic states (7 atoms): 17 s on 8 vCPUs (AMD EPYC).", "r²SCAN+rVV10 search for saddles and their ends in the DFT code, with the learned potential PET-MAD choosing the steps (71 atoms): 3,209 s on 16 vCPUs (AMD EPYC).", "rev-vdW-DF2 single point, with a search for lower electronic states, 2 runs (64 to 71 atoms): 479 to 705 s each on 16 vCPUs (AMD EPYC 9755, Intel Xeon).", "RPBE single point, with a search for lower electronic states, 2 runs (64 to 71 atoms): 476 to 663 s each on 16 vCPUs (AMD EPYC, AMD EPYC 9755).", "rev-vdW-DF2 single point of a molecule in the DFT code, with a search for lower electronic states (7 atoms): 13 s on 8 vCPUs (AMD EPYC).", "RPBE single point of a molecule in the DFT code, with a search for lower electronic states (7 atoms): 8 s on 8 vCPUs (AMD EPYC).", "rev-vdW-DF2 single points on 3 structures in the DFT code, with a search for lower electronic states (71 atoms): 807 s on 32 vCPUs (AMD EPYC).", "RPBE single points on 3 structures in the DFT code, with a search for lower electronic states (71 atoms): 707 s on 32 vCPUs (AMD EPYC).", "r²SCAN+rVV10 force constants by finite differences in the DFT code, 4 runs (64 to 71 atoms): 224 to 4,411 s each on 16 vCPUs (AMD EPYC).", "r²SCAN+rVV10 force constants by finite differences in the DFT code (7 atoms): 94 s on 8 vCPUs (AMD EPYC)."]}